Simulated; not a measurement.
{"formula": "ThTi2O6", "space_group": "C2/c", "property": "orbital make-up of the electronic states", "method": {"name": "r²SCAN, with Löwdin's projections of the states", "program": "our DFT code", "known_error": "In our tests on 61 crystals, our DFT code and VASP agreed within 0.05 eV on a centre and 1 point on a share nine times in ten, but another choice of orbitals often changes a share by 10 to 60% of itself, and typically moves a centre by 0.1 eV, or by 0.3 for an early metal's d and 0.7 for a metal's p."}, "notes": ["Our DFT code projects the states on free atoms' orbitals, made orthogonal by Löwdin's method, and our own script averages over energy, so counts and shares are approximate.", "A shell's centre is the mean energy of the middle 80% of its filled states, over all its element's atoms, and its marks are the means around their 10% and 90% points. Its count includes its share of the bonds, so a formally empty shell has one too.", "What a shell has below the lowest energy that is counted, as in the 2s bands of N, O and F, is left out, so its count can be short.", "Energies are from the valence-band top, and states are counted down to −12 eV. A shell may have gaps between its marks, so its centre is a mean and needn't be a level. Weight in a distant band can pull a mark far out, and the centre too.", "The shares of the highest filled and the lowest empty state are means over any states that are degenerate with them. Those within 0.3 eV can differ, since a flatter band nearby can outweigh that state.", "In reality the 5f states of Th are much changed by spin–orbit coupling and by correlation, which are left out, so their figures are only a rough guide.", "The rest of the states lies in shells that aren't named, such as most elements' outer s, or in no orbital, as between the atoms. Most metals' empty p shells aren't projected on, so their neighbours' counts and shares take in part of that weight.", "The d shell of Th is wide enough to take in part of the neighbours' states, so its weight in the filled states can be too high.", "The f shell of Th is empty in the free atom, so its count is mixed in from other states, and its weight in the filled states depends much on the projection.", "r²SCAN puts the empty f levels of Th too low, so their share of the lowest empty states can be too high.", "These states are calculated without spin–orbit coupling, which would split Th 5f and Th 6d.", "The remaining notes are on the crystal's structure and ground state.", "In a wide-gap oxide of Ti, V, Nb, Ta, Mo or W, the gap in r²SCAN is typically 0 to 15% below the measured edge of absorption, by our tests."], "structure": {"cell": {"a": 10.824, "b": 8.594, "c": 5.199, "beta": 115.1}, "sites": [["Th", "4e", 0, 0.1904, 0.25], ["Ti", "8f", 0.2308, 0.4182, 0.9409], ["O", "8f", 0.1369, 0.0413, 0.6524], ["O", "8f", 0.1406, 0.2577, 0.0317], ["O", "8f", 0.1395, 0.411, 0.5326]], "relaxed_in": "r²SCAN", "starting_structure": "a measured one from the Crystallography Open Database"}, "values": {"filled_shells": {"Th 6d": {"electrons_per_atom": 1.3, "centre_eV": -2.96, "lower_mark_eV": -4.1, "upper_mark_eV": -0.9}, "Th 5f": {"electrons_per_atom": 0.6, "centre_eV": -1.81, "lower_mark_eV": -3.3, "upper_mark_eV": -0.4}, "Ti 3d": {"electrons_per_atom": 1.9, "centre_eV": -2.88, "lower_mark_eV": -3.9, "upper_mark_eV": -1.1}, "O 2p": {"electrons_per_atom": 4.8, "centre_eV": -1.97, "lower_mark_eV": -3.8, "upper_mark_eV": -0.4}}, "shares_within_0.3_eV_of_the_valence_band_top_percent": {"O 2p": 93, "Ti 3d": 2, "Th 5f": 2, "Th 6d": 1, "the rest": 3}, "shares_within_0.3_eV_of_the_conduction_band_bottom_percent": {"Ti 3d": 84, "O 2p": 10, "Th 5f": 3, "Th 6d": 2, "the rest": 2}, "shares_of_the_highest_filled_state_percent": {"O 2p": 94, "Ti 3d": 2, "Th 5f": 1, "Th 6d": 1, "the rest": 2}, "shares_of_the_lowest_empty_state_percent": {"Ti 3d": 82, "O 2p": 10, "Th 5f": 4, "Th 6d": 1, "the rest": 3}}, "ground_state": {"method": "r²SCAN", "program": "our DFT code", "energy_above_hull_meV_per_atom": 2, "magnetic_order": "none"}, "run_times": {"this_property": ["Our DFT code, r²SCAN single point with density of states (18 atoms, 96 k-points, 972-point k-mesh for the density of states): 35 s on 16 vCPUs (AMD EPYC)."]}}